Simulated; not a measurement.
{"formula": "FeSe2", "space_group": "Pnnm", "property": "spin–orbit splittings at the band edges", "method": {"name": "r²SCAN with spin–orbit coupling", "program": "dft", "known_error": "In our tests on 11 semiconductors with no atom heavier than tellurium, r²SCAN's split-off energies were typically 5% under the measured ones (in Carrier and Wei, arXiv:cond-mat/0403409), while its gaps are usually too narrow, and its spin splittings have had only one test against measurement (Sakano et al., arXiv:1205.3005)."}, "notes": ["The bands, and so the gap, were made self-consistent with spin–orbit coupling, with no atom moved.", "The crystal has an inversion, which with time reversal keeps every level twofold, so no band's spins are split.", "Coordinates of k are in the reciprocal axes of the conventional cell."], "structure": {"cell": {"a": 4.783, "b": 5.759, "c": 3.583}, "sites": [["Fe", "2a", 0, 0, 0], ["Se", "4g", 0.2134, 0.3697, 0]], "relaxed_in": "r²SCAN", "starting_structure": "a measured one from the Crystallography Open Database"}, "values": {"r²SCAN_gap_without_the_coupling_eV": 0.79, "r²SCAN_gap_with_the_coupling_eV": 0.77, "valence_top_at": "near k = (0.37, 0, 0)", "conduction_bottom_at": "zone-boundary point k = (0, 0.5, 0.5)", "valence_spin_splitting_meV": 0, "valence_spin_splitting_coefficient_α_eV_Å": 0, "conduction_spin_splitting_meV": 0, "conduction_spin_splitting_coefficient_α_eV_Å": 0}, "measured": ["Measured: band gap 0.9 eV.", "Measured: band gap 1.0 eV (orthorhombic)."], "ground_state": {"method": "r²SCAN", "program": "dft", "energy_above_hull_meV_per_atom": 21, "magnetic_order": "none"}, "notes_on_the_results": {"notes": ["Without the coupling, neither edge is a threefold level that lies clear of the other bands, so no split-off energy is given.", "The remaining notes are on the crystal's structure and ground state.", "At its size, the gap in r²SCAN is typically 20 to 40% too narrow, by our tests, and can be under half the real one."]}, "run_times": {"this_property": ["r²SCAN+SOC single point with band energies (6 atoms, 160 k-points, with a search for the band edges): 67 s on 16 vCPUs (AMD EPYC)."]}}